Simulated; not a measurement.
{"formula": "Al4C2.625Si0.375", "space_group": "R-3m", "property": "random alloy", "of": {"alloy": "Al4(C1-xSix)3", "x": 0.125}, "method": {"name": "r²SCAN on a special quasirandom cell of 56 atoms, at 0 K and without the entropy of mixing; the gap is HSE06's without spin–orbit coupling, from that cell's highest filled level to its lowest empty one", "program": "The DFT code, and icet 4.0 for the arrangement", "known_error": "In our tests on 150 semiconductors to which it gave 1 to 4 eV, HSE06 missed the measured gap by 0.3 eV on average, and was up to about 1 eV too narrow in ionic ones."}, "notes": ["The gap is that of one small arrangement, whose outermost levels may lie on a few atoms, so it can differ in a larger cell.", "Neither end member was found to have moments, and the cell was calculated without spin.", "The cell holds only 3 Si atoms, so it is a rough stand-in for a random alloy.", "The distances are means over each shared site's 5 or 6 nearest atoms in the structure that is given, and leave out any bond that the cell has formed since.", "Si could take 2 kinds of site, and which it prefers wasn't sought."], "caution": "Some of these results are doubtful; see the notes after them.", "structure": {"cell": {"a": 3.417, "c": 25.931}, "sites": [["Al", "6c", 0, 0, 0.1294], ["Al", "6c", 0, 0, 0.2944], [{"C": 0.875, "Si": 0.125}, "3a", 0, 0, 0], [{"C": 0.875, "Si": 0.125}, "6c", 0, 0, 0.2181]], "relaxed_in": "r²SCAN", "starting_structure": "one between the relaxed Al4C3 and Al4Si3, both begun in the structure of Al4C3, which is a measured one from the Crystallography Open Database"}, "values": {"band_gap_eV": 1.4, "mixing_energy_meV_per_atom": 112.5, "interaction_parameter_eV_per_shared_site": 2.401, "formation_energy_eV_per_atom": -0.056, "density_g_per_cm3": 2.85, "volume_Å3_per_atom": 12.46, "volume_above_vegards_law_percent": 0.2, "mean_lengths_of_the_given_structures_bonds_Å": {"Al–C": 2.1, "Al–Si": 2.46}}, "ground_state": {"method": "r²SCAN", "program": "dft", "energy_above_hull_meV_per_atom": 141}, "notes_on_the_results": {"notes": ["The cell didn't keep the structure that is given, since its atoms lie 0.31 Å (rms) from their sites, so its values are those of a distorted form.", "By a learned potential, Al4Si3 would distort in this structure and gain 8 meV per atom. Its energy and volume leave that out, while the alloy's cell was free to distort, so the mixing energy may be too low, and the departure from Vegard's law may be the distortion's.", "Among measured and predicted phases the hull is of Al4C3 (R-3m), Al and SiC (P6_3mc), and lies 28 meV per atom below the end members in this structure, from which the mixing energy is taken.", "Two Si atoms in the cell lie only 2.44 Å apart, against 3.03 for the nearest two of C, so its values may be those of bonded pairs.", "The structure is the supercell's average, in Al4C3's symmetry, and the atoms lie up to 0.75 Å from its sites. A learned potential took the relaxation's first steps, and DFT finished it.", "The formation energy is relative to fcc Al, graphite and diamond Si."]}, "run_times": {"this_property": ["r²SCAN single point, 2 runs (7 atoms): 3 s (121 k-points, spin-polarised) and 3 s (578 k-points) on 4 vCPUs (AMD EPYC).", "r²SCAN relaxation (7 atoms, 121 k-points, 5 steps): 3 s on 4 vCPUs (AMD EPYC).", "r²SCAN single point with band energies, 2 runs (7 atoms, 121 k-points): 3 s (bands at 95 k-points) and 9 s (bands at 22 k-points) on 4 vCPUs.", "The learned potential PET-MAD, first guess at the structure, which DFT may not use (7 atoms): 16 s on 4 vCPUs (AMD EPYC).", "r²SCAN single point, 5 runs (7 atoms): from 6 s (100 k-points, spin-polarised) to 9 s (338 k-points, spin-polarised, light settings) on 4 vCPUs (AMD EPYC), summing to 38 s.", "r²SCAN single point (56 atoms, 144 k-points): 82 s on 16 vCPUs (AMD EPYC).", "r²SCAN relaxation, 3 runs: from 6 s (7 atoms, 338 k-points, 6 steps) to 65 s (56 atoms, 60 k-points, 5 steps) on 16 vCPUs (AMD EPYC), summing to 78 s.", "r²SCAN relaxation, 2 runs (7 atoms): 6 s (98 k-points, 3 steps) and 10 s (121 k-points, 7 steps) on 4 vCPUs (AMD EPYC).", "r²SCAN single point with band energies, 4 runs: from 7 s (7 atoms, 392 k-points, bands at 180 k-points) to 55 s (56 atoms, 18 k-points, bands at 88 k-points) on 16 vCPUs (AMD EPYC), summing to 2.3 min.", "The learned potential PET-MAD, relaxations of the shaken end members, with the choice of their supercell (56 atoms): 84 s on 4 vCPUs (AMD EPYC).", "icet and the learned potential PET-MAD, search for a special quasirandom structure, and its relaxation to start DFT from (56 atoms): 36 s on 4 vCPUs (Intel Xeon).", "r²SCAN relaxation, unconverged, 2 runs (56 atoms, 60 k-points, 6 steps): 90 s to 1.8 min each on 16 vCPUs (AMD EPYC).", "HSE06 single point with band energies (56 atoms, 18 k-points, bands at 6 k-points): 48 s on 32 vCPUs (AMD EPYC).", "Together these used 2.9 vCPU-hours.", "Its runs, timed or not, include those on its pure end members."]}}